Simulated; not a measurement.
{"formula": "CuGaTe2", "space_group": "I-42d", "property": "a calculation that gave no result", "of": "relaxed structure and ground state", "method": {"name": "r²SCAN-L", "program": "VASP 6.6.1", "in_general": "The crystal is relaxed with density functional theory in VASP, a plane-wave PAW code, using r²SCAN-L, a meta-GGA functional that takes the density's Laplacian in place of the orbitals' kinetic energy, with spin. DFT starts from a learned potential's guess (PET-MAD or PET-OMat) where that lies near the starting structure, and from the starting structure too where the guess goes far. A few collinear magnetic orders are tried wherever a moment survives, and the relaxation keeps the starting symmetry unless such an order lowers it. All this is at 0 K, for perfectly ordered crystals, without zero-point energy, spin–orbit coupling, a Hubbard U or long-range dispersion forces. VASP gives the energies, forces and stresses, and our own optimiser moves the atoms and the cell, with the stress corrected for the finite cutoff. With moments it converges badly in VASP at these settings. In our tests on 16 small magnets a tenth of its runs failed, and only four crystals had a result after four or more hours on 16 CPUs. Four elements that it doesn't take here converged in it to energies that seem too low by over 0.1 eV per atom, and a compound could do the same."}, "notes": ["Its times may leave out other runs that it had begun."], "structure": {"relaxed_in": null, "starting_structure": "a calculated one from the Materials Project", "before_relaxation": {"space_group": "I-42d", "cell": {"a": 6.025, "c": 12.025}, "sites": [["Cu", "4a", 0, 0, 0], ["Ga", "4b", 0, 0, 0.5], ["Te", "8d", 0.2386, 0.25, 0.125]]}}, "notes_on_the_results": {"notes": ["The electrons did not reach self-consistency."]}, "run_times": {"this_calculation": ["VASP, r²SCAN-L single point, 2 runs (8 atoms): 2.6 min (3×3×3 k-mesh, spin-polarised, light settings) and 41 min (128 k-points) on 4 vCPUs (AMD EPYC).", "The learned potential PET-OMat, finite-difference Hessian to precondition DFT's relaxation (8 atoms): 15 s on 4 vCPUs (Intel Xeon).", "VASP, r²SCAN-L relaxation (8 atoms, 75 k-points, 3 steps): 21 min on 16 vCPUs (AMD EPYC).", "VASP, r²SCAN-L single point, with its SCF unconverged, 2 runs (8 atoms, 5×5×5 k-mesh): 66 to 74 min each on 4 vCPUs (AMD EPYC).", "VASP, check of an input that wasn't run, unfinished: 3 s on 4 vCPUs (AMD EPYC).", "Together these used 18 vCPU-hours."]}}